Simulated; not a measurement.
{"formula": "Sc4Co3Cu", "space_group": "P4/mmm", "property": "electric field gradients and quadrupole couplings", "method": {"name": "r²SCAN", "program": "dft", "known_error": "In our tests on 74 crystals, none a known magnet or with a U, 83 quadrupole couplings lay typically 10% from the measured ones, but small ones can be far off, and in four salts with nearly degenerate d orbitals Fe's Mössbauer splittings were mostly 1.6 to 3 times too large."}, "notes": ["The gradients are for atoms at rest. Vzz is the tensor's principal value of largest size. A coupling is the size of eQVzz/h, for the isotope's tabulated quadrupole moment Q (Stone, IAEA, INDC(NDS)-0833, 2021). A site's number counts its element's sites in the structure's order.", "The gradients are those of the magnetic state, whose order, uneven filling of the orbitals or slight distortion can give a site a gradient or an asymmetry that the structure's symmetry forbids. Where it makes a site's atoms differ, the largest is given. An NQR line leaves out the hyperfine field of that order, which would split it.", "The remaining notes are on the crystal's structure and ground state.", "r²SCAN can give a metal moments that are too large, or that the real one lacks, and can choose the wrong order."], "caution": "Some of these results are doubtful; see the notes after them.", "values": {"sites": {"Sc1": {"Vzz_1e21_V_per_m2": 0.15, "asymmetry": 0.0, "isotope": "45Sc", "quadrupole_coupling_size_MHz": 0.793, "highest_NQR_line_MHz": 0.17}, "Sc2": {"Vzz_1e21_V_per_m2": 0.57, "asymmetry": 0.0, "isotope": "45Sc", "quadrupole_coupling_size_MHz": 3.01, "highest_NQR_line_MHz": 0.645}, "Co1": {"Vzz_1e21_V_per_m2": -0.19, "asymmetry": 0.0, "isotope": "59Co", "quadrupole_coupling_size_MHz": 1.94, "highest_NQR_line_MHz": 0.416}, "Co2": {"Vzz_1e21_V_per_m2": 0.65, "asymmetry": 0.0, "isotope": "59Co", "quadrupole_coupling_size_MHz": 6.65, "highest_NQR_line_MHz": 1.42}, "Cu": {"Vzz_1e21_V_per_m2": -1.49, "asymmetry": 0.0, "Vzz_axis": "along c", "isotope": "63Cu", "quadrupole_coupling_size_MHz": 7.94, "highest_NQR_line_MHz": 3.97}}}, "structure": {"cell": {"a": 3.174, "c": 12.649}, "sites": [["Sc", "2g", 0, 0, 0.1226], ["Sc", "2g", 0, 0, 0.3669], ["Co", "1c", 0.5, 0.5, 0], ["Co", "2h", 0.5, 0.5, 0.2501], ["Cu", "1d", 0.5, 0.5, 0.5]], "relaxed_in": "r²SCAN", "starting_structure": "a calculated one from the Alexandria database"}, "ground_state": {"method": "r²SCAN", "program": "dft", "energy_above_hull_meV_per_atom": 0, "magnetic_order": "ferromagnetic"}, "notes_on_the_results": {"notes": ["At Cu, a coarser mesh of k-points changes the gradient by 7%.", "By Löwdin's projections, Cu's d orbitals hold 9.70 electrons, and dxy + dx²−y² − (dxz + dyz)/2 − dz² is +0.02, with z along the axis of Vzz. These counts move charge from anions to cations, so they compare only between sites with like neighbours, and to about 0.03 electron. A positive imbalance makes Vzz more positive, but uneven p orbitals, which aren't counted, often outweigh it.", "At Sc1, Sc2, Co1 and Co2, a coarser mesh of k-points may change the gradient by up to a quarter, or by 0.04 × 10²¹ V/m² where it is small."]}, "run_times": {"this_property": ["r²SCAN single point with electric field gradients, 2 runs (8 atoms, spin-polarised): 46 s (1,452 k-points) and 76 s (3,240 k-points) on 16 vCPUs (AMD EPYC).", "r²SCAN single point (8 atoms, 676 k-points, spin-polarised): 82 s on 4 vCPUs (AMD EPYC).", "Together these used 38 vCPU-minutes."]}}